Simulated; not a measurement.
{"formula": "SrNp2F11", "space_group": "Ibam", "property": "plasma frequency and Fermi velocity", "method": {"name": "r²SCAN+U (U = 1 eV on Np)", "program": "The DFT code and BoltzTraP2 26.3.1", "known_error": "In our tests on 28 metals, its plasma frequencies missed the measured ones by 13% in the median and were mostly too high, most of all in the magnets Fe and FeSn, at 1.7 and 2.6 times the measured."}, "notes": ["BoltzTraP2 interpolated the bands from 531 irreducible k-points. The sums over the Fermi surface are at 300 K, without spin–orbit coupling. The plasma frequency is Drude's, unscreened. All electrons are taken to have one mean free path λ, which isn't calculated. Correlations that make electrons heavier are left out.", "In reality an actinide's 5f bands are much changed by spin–orbit coupling and by correlation, which are left out, so these figures are only a rough guide wherever those bands reach the Fermi level.", "These figures depend on the U, and this method can leave a real Mott insulator metallic.", "These are the figures of the magnetic order that is given, and can change much with that order.", "The remaining notes are on the crystal's structure and ground state.", "The ground state's moments on neptunium are the spins alone, without the orbital moments that spin–orbit coupling brings. The real moments on neptunium, and their order, may be quite different, or they may vanish.", "r²SCAN+U can choose the wrong magnetic order, or give one to a crystal that really has none."], "caution": "Some of these results are doubtful; see the notes after them.", "structure": {"cell": {"a": 8.434, "b": 10.522, "c": 11.412}, "sites": [["Sr", "4a", 0, 0, 0.25], ["Np", "8j", 0.1478, 0.3194, 0], ["F", "4d", 0.5, 0, 0], ["F", "8j", 0.1326, 0.7136, 0], ["F", "16k", 0.0911, 0.1862, 0.1326], ["F", "16k", 0.2338, 0.0743, 0.3692]], "relaxed_in": "r²SCAN+U (U = 1 eV on Np)", "starting_structure": "a calculated one from the Alexandria database"}, "values": {"plasma_frequency_eV": 0.43, "rms_fermi_velocity_1e5_m_per_s": 0.59, "resistivity_times_mean_free_path_1e-16_ohm_m2": 169, "lowest_plasma_frequency_eV": 0.09, "highest_plasma_frequency_eV": 0.71, "resistivity_times_mean_free_path_along_best_axis_1e-16_ohm_m2": 63.8, "resistivity_times_mean_free_path_along_worst_axis_1e-16_ohm_m2": null, "spin_polarisation_of_current_percent": 100}, "ground_state": {"method": "r²SCAN+U", "program": "dft", "energy_above_hull_meV_per_atom": 57, "magnetic_order": "ferromagnetic", "kind_of_order_is_decided_in_this_method": false}, "notes_on_the_results": {"notes": ["The plasma frequency is 0.71 eV along a, 0.20 along b and 0.09 along c, with a root mean square of 0.43.", "The resistivity times λ is 63.8 × 10⁻¹⁶ Ω m² along a, 594 along b and 2400 along c, with a harmonic mean of 169. A product of over 999 isn't given as a value, since it is only rough, and the k-mesh's noise can make it far too low.", "The mean plasma frequency is 0.43 eV for the majority spin and 0.00 eV for the minority spin, which add in squares. In these sums the two spins have 0.37 and 0.00 states per eV and atom. With one relaxation time, the current's spin polarisation is 100%, in favour of the majority spin.", "A plasma frequency under 0.2 eV may be mostly the k-mesh's noise.", "The remaining notes are on the crystal's structure and ground state.", "The magnetic order is undecided, since the lowest states are too close to rank with confidence.", "The ground state's Fermi level lies about 0.2 eV above a gap of about 0.7 eV, with 2 electrons between them for every 28 atoms, and about 0.2 eV below a gap of about 1.1 eV, with 2 holes between them for every 28 atoms.", "The crystal comes out as a metal with its U, which suits insulators: a U favours moments, and an order of charges or orbitals that would open a gap can be missed."]}, "run_times": {"this_property": ["r²SCAN+U single point with band energies, 8 runs (28 atoms, 256 k-points, spin-polarised): from 3.1 min (bands at 266 k-points) to 10 min (bands at 195 k-points) on 16 vCPUs, summing to 48 min.", "BoltzTraP2, band interpolation and Boltzmann transport, 4 runs (28 atoms, 4 bands): from 2 s (33 irreducible k-points) to 3 s (531 irreducible k-points) on 4 vCPUs (AMD EPYC), summing to 9 s.", "Together these used 13 vCPU-hours."]}}